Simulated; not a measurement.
{"formula": "GdYO2", "space_group": "P6_3/mmc", "property": "relaxed structure and formation energy", "method": {"name": "r²SCAN", "program": "dft", "known_error": "On oxides and halides in our tests, it missed measured formation enthalpies by 0.07 eV per atom and volumes by 1% on average. Its competing phases and elements may have used any of our builds. Put on one zero, their energies agreed within 0.13 meV per atom in nine of ten, but about one magnetic run in fifty ended in another state."}, "notes": ["A learned potential took the relaxation's first steps, and DFT finished it. No distortion of lower symmetry was looked for, except any that an order of spins or orbitals brings, so the crystal may be unstable against one.", "The hull is built from a list of measured and predicted phases of these elements, in the same method. Most of those were relaxed by a learned potential and then loosely by DFT, which in a few left the potential's cell as it was.", "In our tests the cohesive energies of 22 transition metals missed by 0.4 eV per atom on average, and a compound carries its elements' errors in proportion.", "The formation energy is relative to ferromagnetic hcp Gd, hcp Y (ferromagnetic in r²SCAN, unlike the real metal; the moments lower that metal by about 40 meV per Y atom) and O₂ molecules.", "Our list of phases has no other structure of this formula, so none was compared.", "The relaxed crystal is itself among the listed phases, one from the Materials Project.", "Without a U, r²SCAN can turn an insulating oxide or halide with moments into a metal.", "r²SCAN can choose the wrong magnetic order in a metal."], "caution": "Some of these results are doubtful; see the notes after them.", "structure": {"cell": {"a": 3.594, "c": 13.1}, "sites": [["Gd", "2c", "1/3", "2/3", 0.25], ["Y", "2a", 0, 0, 0], ["O", "4f", "1/3", "2/3", 0.0794]], "relaxed_in": "r²SCAN", "before_relaxation": {"source": "a calculated one from the Materials Project", "space_group": "P6_3/mmc", "cell": {"a": 3.63, "c": 13.121}, "sites": [["Gd", "2c", "1/3", "2/3", 0.25], ["Y", "2a", 0, 0, 0], ["O", "4f", "1/3", "2/3", 0.08]]}}, "values": {"formation_energy_eV_per_atom": -3.097, "energy_above_hull_meV_per_atom": 98, "cohesive_energy_eV_per_atom": 6.55, "band_gap_eV": 0.0, "states_at_fermi_level_per_eV_per_atom": 0.07, "unenhanced_sommerfeld_coefficient_mJ_per_K2_per_mol_of_atoms": 0.17, "density_g_per_cm3": 6.3, "volume_Å3_per_atom": 18.32, "magnetic_order": "antiferromagnetic", "kind_of_order_is_decided_in_this_method": true, "net_moment_μB_per_formula_unit": 0.0, "dimensions_of_bonding": 3, "is_polar": false, "nearest_neighbours_Å": {"Gd–O": 2.24, "Y–O": 2.32}, "neighbours": {"Gd": "2 O at 2.24 Å (180° apart) and 6 Gd at 3.59 Å", "Y": "6 O at 2.32 Å [YO₆ octahedron, angles 79 to 101°]", "O": "1 Gd at 2.24 Å and 3 Y at 2.32 Å"}, "shortest_distances_of_other_pairs_Å": {"Y–Y": 3.59, "Gd–Y": 3.88}, "lowest_mixture_of_other_formulas": [{"formula": "Y2O3", "space_group": "Ia-3", "share_of_atoms": 0.625, "formation_energy_eV_per_atom": -3.871, "structure_is_from": "the Materials Project"}, {"formula": "Gd2O3", "space_group": "Ia-3", "share_of_atoms": 0.208, "formation_energy_eV_per_atom": -3.722, "structure_is_from": "the Materials Project"}, {"formula": "Gd", "share_of_atoms": 0.167}], "energy_above_that_mixture_meV_per_atom": 98}, "notes_on_the_results": {"notes": ["The states at the Fermi level are averaged over about 0.1 eV. Its bands overlap so little that this average may be what gives it most of them, so they and the Sommerfeld coefficient are only rough.", "Through its 6 O, Y shares edges with 6 Y. That count leaves out Gd.", "It has no gap, as the valence and conduction bands overlap, by at least 0.10 eV."]}, "run_times": {"relaxation_and_ground_state": ["The learned potential PET-OMat, first guess at the structure, which DFT may not use (8 atoms): 8 s on 4 vCPUs (Intel Xeon).", "r²SCAN single point, 2 runs (8 atoms, spin-polarised): 10 s (98 k-points) and 29 s (784 k-points) on 4 vCPUs (Intel Xeon 6975P-C).", "r²SCAN relaxation (8 atoms, 363 k-points, spin-polarised, 5 steps): 23 s on 4 vCPUs (Intel Xeon 6975P-C).", "r²SCAN single point, 6 runs (8 atoms, spin-polarised, light settings): from 20 s to 31 s (both of those: 243 k-points) on 4 vCPUs (AMD EPYC), summing to 2.6 min.", "r²SCAN single point, 8 runs (spin-polarised): from 16 s (16 atoms, 150 k-points, light settings) to 86 s (16 atoms, 392 k-points) on 16 vCPUs (AMD EPYC), summing to 5.5 min.", "r²SCAN relaxation (16 atoms, 392 k-points, spin-polarised, 8 steps): 2.1 min on 16 vCPUs (AMD EPYC).", "r²SCAN single point with band energies, 2 runs (16 atoms, 392 k-points, spin-polarised): 81 s (bands at 37 k-points) and 1.9 min (bands at 214 k-points) on 16 vCPUs (AMD EPYC).", "Together these used 3.2 vCPU-hours."]}}